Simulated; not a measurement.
{"formula": "BiScF6", "space_group": "R-3", "property": "relaxed structure and formation energy", "method": {"name": "r²SCAN", "program": "dft", "known_error": "On oxides and halides in our tests, it missed measured formation enthalpies by 0.07 eV per atom and volumes by 1% on average. Its competing phases and elements may have used any of our builds. Put on one zero, their energies agreed within 0.13 meV per atom in nine of ten, but about one magnetic run in fifty ended in another state."}, "notes": ["A learned potential took the relaxation's first steps, and DFT finished it. No distortion of lower symmetry was looked for, except any that an order of spins or orbitals brings, so the crystal may be unstable against one.", "The values with spin–orbit coupling rest on a further run, with no atom moved. All the others leave it out. In our tests on four compounds of Pb, formation energies lay 0.12 eV per atom below measured enthalpies on average without the coupling, and 0.03 below with it.", "The hull is built from a list of measured and predicted phases of these elements, in the same method. Most of those were relaxed by a learned potential and then loosely by DFT, which in a few left the potential's cell as it was.", "In our tests the cohesive energies of 22 transition metals missed by 0.4 eV per atom on average, and a compound carries its elements' errors in proportion.", "Without spin–orbit coupling, which lowers free atoms of Tl, Pb, Bi and Po, the cohesive energy is too high.", "The formation energy is relative to rhombohedral Bi, hcp Sc (ferromagnetic in r²SCAN, unlike the real metal; the moments lower that metal by about 40 meV per Sc atom) and F₂ molecules.", "Our list of phases has no other structure of this formula, so none was compared.", "Without spin–orbit coupling, the gap in r²SCAN of a compound of Pb, Bi or Po can be far wider than the real one, as it is in PbTe and Bi₂Te₃.", "With spin–orbit coupling a gap in r²SCAN is usually too narrow, so it needn't be nearer the real one than the gap without."], "values": {"formation_energy_eV_per_atom": -3.374, "energy_above_hull_meV_per_atom": 60, "cohesive_energy_eV_per_atom": 4.82, "band_gap_eV": 5.79, "gap_is_direct": false, "least_direct_gap_eV": 5.86, "density_g_per_cm3": 4.33, "volume_Å3_per_atom": 17.63, "magnetic_order": "none", "formation_energy_with_spin_orbit_eV_per_atom": -3.296, "band_gap_with_spin_orbit_eV": 4.69, "least_direct_gap_with_spin_orbit_eV": 4.76, "dimensions_of_bonding": 3, "is_polar": false, "nearest_neighbours_Å": {"Sc–F": 2.02, "Bi–F": 2.27}, "neighbours": {"Bi": "6 F at 2.27 Å [BiF₆ octahedron]", "Sc": "6 F at 2.02 Å [ScF₆ octahedron]", "F": "1 Sc at 2.02 Å and 1 Bi at 2.27 Å (Sc–F–Bi 149°)"}, "lowest_mixture_of_other_formulas": [{"formula": "BiF3", "space_group": "Pnma", "share_of_atoms": 0.5, "formation_energy_eV_per_atom": -2.612, "structure_is_from": "the Materials Project"}, {"formula": "ScF3", "space_group": "Pm-3m", "share_of_atoms": 0.5, "formation_energy_eV_per_atom": -4.256, "structure_is_from": "the Materials Project"}], "energy_above_that_mixture_meV_per_atom": 60}, "structure": {"cell": {"a": 5.719, "c": 14.936}, "sites": [["Bi", "3a", 0, 0, 0], ["Sc", "3b", 0, 0, 0.5], ["F", "18f", 0.0215, 0.4123, 0.2451]], "relaxed_in": "r²SCAN", "before_relaxation": {"source": "a calculated one from the Alexandria database", "space_group": "R-3", "cell": {"a": 5.909, "c": 15.011}, "sites": [["Bi", "3a", 0, 0, 0], ["Sc", "3b", 0, 0, 0.5], ["F", "18f", 0.0198, 0.4365, 0.2452]]}}, "notes_on_the_results": {"notes": ["Through its 6 F, Bi shares corners with 6 Sc. Through its 6 F, Sc shares corners with 6 Bi.", "No moments survive from a start with parallel spins.", "The band gap is indirect, from the zone-boundary point k = (0, 0, 1.5) to the zone-boundary point k = (0.5, 0, 0.5). The least direct gap lies at the zone-boundary point k = (0.5, 0, 0.5). Here k is in the reciprocal axes of the conventional cell."]}, "run_times": {"relaxation_and_ground_state": ["The learned potential PET-MAD, first guess at the structure, which DFT may not use (8 atoms): 21 s on 4 vCPUs (Intel Xeon).", "r²SCAN single point, 3 runs (8 atoms): from 4 s (50 k-points) to 8 s (320 k-points) on 4 vCPUs (AMD EPYC), summing to 19 s.", "r²SCAN relaxation (8 atoms, 4×4×4 k-mesh, 9 steps): 11 s on 4 vCPUs (AMD EPYC).", "r²SCAN single point with band energies, 2 runs (8 atoms, 4×4×4 k-mesh): 9 s (bands at 33 k-points) and 10 s (bands at 82 k-points) on 4 vCPUs (AMD EPYC).", "r²SCAN+SOC single point with band energies (8 atoms, 50 k-points, bands at 8 k-points): 8 s on 4 vCPUs (AMD EPYC).", "r²SCAN+SOC single point with band energies (8 atoms, 50 k-points, with a search for the band edges over many further k-points): 6 s on 16 vCPUs (AMD EPYC).", "Together these used 6.8 vCPU-minutes."]}}